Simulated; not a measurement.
{"formula": "ZnWN2", "space_group": "P6_3mc", "property": "electronic permittivity and Born charges", "method": {"name": "HSE06 perturbation theory, with the ions held, on the structure from r²SCAN", "program": "dft", "known_error": "In our tests of HSE06 on 19 crystals without moments, the electronic permittivity was typically 2% from the measured one, and at worst 35% too low."}, "notes": ["HSE06, or a U, can also open a gap in a crystal that is really a metal, and an insulator's response then doesn't apply to it.", "The indices and the reflectance, at normal incidence, hold well below the gap and above the vibrations, and the polarisability is by Clausius and Mossotti's relation. A single permittivity is a mean over directions, and the single index and the reflectance follow from the mean electronic permittivity. The principal indices are listed lowest first, and the birefringence is their spread.", "Tensors have x along a and y in the plane of a and b, and a Born tensor is that of the atom at its site's listed position, with a row for each direction of the field. An element's sites are numbered in the structure's order.", "The structure's stability wasn't tested in HSE06."], "caution": "Some of these results are doubtful; see the notes after them.", "values": {"electronic_permittivity": 11.0, "refractive_index": 3.31, "principal_refractive_indices": [2.94, 3.482, 3.482], "birefringence": 0.542, "reflectance_below_the_gap": 0.287, "electronic_polarisability_Å3_per_formula_unit": 7.74, "electronic_permittivity_tensor": [[12.1, 0, 0], [0, 12.1, 0], [0, 0, 8.64]], "born_charges_e": [{"site": "Zn", "mean": 2.17, "tensor": [[1.77, 0, 0], [0, 1.77, 0], [0, 0, 2.98]]}, {"site": "W", "mean": 1.23, "tensor": [[1.47, 0, 0], [0, 1.47, 0], [0, 0, 0.76]]}, {"site": "N1", "mean": -2.03, "tensor": [[-1.92, 0, 0], [0, -1.92, 0], [0, 0, -2.25]]}, {"site": "N2", "mean": -1.38, "tensor": [[-1.32, 0, 0], [0, -1.32, 0], [0, 0, -1.49]]}]}, "structure": {"cell": {"a": 2.917, "c": 11.454}, "sites": [["Zn", "2b", "1/3", "2/3", 0], ["W", "2b", "1/3", "2/3", 0.23], ["N", "2b", "1/3", "2/3", 0.6132], ["N", "2b", "1/3", "2/3", 0.8362]], "relaxed_in": "r²SCAN", "starting_structure": "a guess, made by putting other elements into another crystal's structure, and relaxing or resizing it with learned potentials"}, "ground_state": {"method": "r²SCAN", "program": "dft", "energy_above_hull_meV_per_atom": 12, "magnetic_order": "none"}, "notes_on_the_results": {"notes": ["The crystal has no gap in r²SCAN, and a separate run found one of 0.39 eV in HSE06. Band gap in HSE06, with spin–orbit coupling: 0.35 eV, against 0.39 eV without it. With it the least direct gap is 1.85 eV.", "Where the gap without exact exchange is narrow or closed, as it is here, HSE06's electronic permittivity can be far off.", "The remaining notes are on the crystal's structure and ground state.", "The ground state's bands, in r²SCAN, touch or overlap only slightly, and that functional can close a real gap."]}, "run_times": {"this_property": ["HSE06 single point (8 atoms, 128 k-points): 10 s on 16 vCPUs (AMD EPYC).", "HSE06 DFPT permittivity and Born charges with their ground state (8 atoms, 128 k-points, 128-point k-mesh for the field's response in a reduced basis, 32-point k-mesh for the exact exchange in that response): 9.2 min on 16 vCPUs (AMD EPYC).", "Together these used 2.5 vCPU-hours."]}}